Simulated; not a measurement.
{"formula": "Na2TlLaBr6", "space_group": "R3", "property": "refractive index and optical absorption", "method": {"name": "r²SCAN+rVV10 by independent particles, moved to HSE06's gap, without excitons, local fields, phonons or spin–orbit coupling", "program": "dft", "known_error": "In our tests on 54 crystals with direct gaps over 1.2 eV, it missed the refractive index measured below the gap by 3% on average, while Abbe numbers were about a quarter too high, and absorption near the edge was often only half the measured."}, "notes": ["If p, d or f levels of Tl form a band edge, spin–orbit coupling mixes them, which can brighten a weak or forbidden transition, though not one that parity forbids. r²SCAN+rVV10 misplaces the f levels of La, so the transitions from or to them are unreliable.", "The onsets share the error of HSE06's gap. In our tests on ten halides of Tl or Pb, HSE06 without spin–orbit coupling missed the measured gap by 0.3 eV on average, either way.", "In our tests on five halides of Tl or Pb, HSE06's gap with the coupling was 0.4 to 1.0 eV narrower than the measured one.", "Coordinates of k are in the reciprocal axes of the conventional cell.", "The remaining notes are on the crystal's structure and ground state.", "Without spin–orbit coupling, the gap in r²SCAN+rVV10 of a halide of Tl or Pb is typically about 10% too narrow.", "With spin–orbit coupling a gap in r²SCAN+rVV10 is usually too narrow, so it needn't be nearer the real one than the gap without."], "caution": "Some of these results are doubtful; see the notes after them.", "values": {"refractive_index_at_long_wavelengths": 1.81, "electronic_permittivity": 3.26, "refractive_index_at_589_nm": 1.85, "refractive_index_at_589_nm_by_polarisation": {"across c": 1.85, "along c": 1.83}, "birefringence_at_long_wavelengths": 0.017, "birefringence_at_589_nm": 0.018, "abbe_number": 29, "onset_of_direct_absorption_at_1_per_μm_eV": 4.97, "onset_above_band_gap_eV": 0.13, "onset_of_direct_absorption_at_10_per_μm_eV": 5.57, "direct_absorption_at_589_nm_per_μm": 0, "efficiency_of_an_ideal_solar_cell_0.5_μm_thick_by_direct_absorption_percent": 0.0}, "structure": {"cell": {"a": 7.569, "c": 20.279}, "sites": [["Na", "3a", 0, 0, 0], ["Na", "3a", 0, 0, 0.4873], ["Tl", "3a", 0, 0, 0.2029], ["La", "3a", 0, 0, 0.6834], ["Br", "9b", 0.0119, 0.3494, 0.7518], ["Br", "9b", 0.0138, 0.6046, 0.2537]], "relaxed_in": "r²SCAN+rVV10", "starting_structure": "a calculated one from the Alexandria database"}, "ground_state": {"method": "r²SCAN+rVV10", "program": "dft", "energy_above_hull_meV_per_atom": 65, "magnetic_order": "none"}, "notes_on_the_results": {"notes": ["Every transition is moved up by 1.15 eV, which makes the least direct gap 4.94 eV, as in HSE06. The band gap in HSE06 is 4.85 eV, and without phonons nothing is absorbed between the two.", "The transition across r²SCAN+rVV10's least direct gap, at the zone-boundary point k = (0, 0, 1.5), is weak: its Kane energy 2|p|²/m is 0.05 eV, as a mean over polarisations (0.00 across c and 0.16 along c). That is summed over the 2 transitions within about 0.03 eV of the lowest. The first transition at that point whose mean Kane energy is 1 eV or more lies 0.76 eV higher.", "The polarisations' onsets lie close together: their spread, from where one reaches 1 per μm to where all do, is 0.04 eV.", "Up to 12 eV, the mean ε₂, smoothed by 0.1 eV, has 5 peaks, of which the lowest in energy and the most prominent are 0.44 at 5.2 eV, 2.9 at 5.7 eV, 5.6 at 7.0 eV and 3.9 at 8.7 eV.", "Spin–orbit coupling, which is left out, narrows the least direct gap by 0.38 eV, and may move the onsets by as much."]}, "run_times": {"this_property": ["HSE06 single point with band energies (10 atoms, 16 k-points, bands at 2 k-points): 32 s on 16 vCPUs (Intel Xeon).", "r²SCAN+rVV10 single point with independent-particle optics (10 atoms, 4×4×4 k-mesh, 112 bands, k·p interpolation between the k-points): 76 s on 4 vCPUs (Intel Xeon).", "r²SCAN+rVV10 single point with independent-particle optics (10 atoms, 4×4×4 k-mesh, 1 k-point for the optics, 40 empty bands): 71 s on 4 vCPUs (Intel Xeon).", "Together these used 18 vCPU-minutes."]}}